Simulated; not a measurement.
{"formula": "PaOBrCl", "space_group": "R3m", "property": "optical response and colour of a metal", "method": {"name": "r²SCAN+rVV10", "program": "dft", "known_error": "In our tests on 21 metals, its reflectance near 633 nm missed the measured one by 4 percentage points in the median, but by 19 to 28 in copper, TiN and AuAl₂, and in an earlier test by 38 in VN."}, "notes": ["The spectrum is that of independent particles, without local fields or spin–orbit coupling. The free electrons' damping isn't calculated, but taken as 0.1 eV. The transitions between bands are smeared by 0.1 eV, and their lifetimes, which would smooth peaks and dips, are left out.", "A reflectance is a flat surface's at normal incidence, and the colour is that of its mirror reflection in daylight. They and ε are means over polarisations. The film is free-standing and has that mean ε, and the sunlight is AM1.5G. The sphere is far smaller than the wavelength, and a value for a range is a mean over photon energy.", "These are the figures of the magnetic order that is given, and can change much with that order. The plasma energy and colour can be far off if the moments are false. Correlation, which makes the electrons of a narrow f band heavier, is left out, so the real plasma energies are probably lower. Local fields would change ε most for light polarised perpendicular to its layers. r²SCAN+rVV10 misplaces the f levels of Pa, so the transitions from or to them are unreliable.", "The remaining notes are on the crystal's structure and ground state.", "Few compounds of Pa have been made, so a missing competing phase is likelier than usual.", "A partly filled 5f shell has several states in r²SCAN, and a calculation can end in one that is up to 0.1 eV per atom above the lowest, with another gap and another ranking of the magnetic orders.", "r²SCAN+rVV10 can give a metal moments that are too large, or that the real one lacks, and can choose the wrong order."], "caution": "Some of these results are doubtful; see the notes after them.", "values": {"unscreened_plasma_energy_of_free_electrons_eV": null, "polarisation_of_plasmon_and_onset": "none, as they are those of the mean ε", "lowest_plasmon_eV": null, "interband_onset_eV": null, "reflectance_percent": {"450 nm": 15, "550 nm": 12, "633 nm": 9, "650 nm": 8}, "permittivity_at_633_nm": {"ε1": 3.4, "ε2": 0.01}, "interband_ε2": {"0.5 eV": 13, "0.75 eV": 17, "1 eV": 4.9, "1.25 eV": 0.37, "1.5 eV": 0.64, "2 eV": 0.0, "3 eV": 0.42, "5 eV": 3.2}, "colour_CIELAB": {"L*": 40, "a*": -2, "b*": -9, "C*": 9}, "sunlight_absorbed_by_an_opaque_piece_percent": 78, "daylight_through_a_10_nm_film_percent": 97, "width_of_hyperbolic_range_eV": 0.26, "absorption_of_a_small_sphere_in_water_um2_per_um3": {"400 to 700 nm": 0.42, "700 to 1350 nm": 11}, "mean_interband_ε2_from_800_to_2500_nm": 7.1}, "structure": {"cell": {"a": 3.822, "c": 21.414}, "sites": [["Pa", "3a", 0, 0, 0], ["O", "3a", 0, 0, 0.3335], ["Br", "3a", 0, 0, 0.5664], ["Cl", "3a", 0, 0, 0.7586]], "relaxed_in": "r²SCAN+rVV10", "starting_structure": "a calculated one from the Alexandria database"}, "ground_state": {"method": "r²SCAN+rVV10", "program": "dft", "energy_above_hull_meV_per_atom": 14, "magnetic_order": "ferromagnetic", "kind_of_order_is_decided_in_this_method": false}, "notes_on_the_results": {"notes": ["In this method it is a semimetal, whose few free carriers depend on how the Fermi level is smeared. Their plasma energy comes out under 0.1 eV, which is too rough to count as a value, and the plasmon gets none either.", "Up to 8 eV, the mean ε₂ of the transitions between bands has local peaks of 20 at 0.6 eV, 1.3 at 1.6 eV and 3.7 at 4.4 eV. It is already over 1 at 0.3 eV, the lowest energy that is looked at, so no onset is given. But it falls under 1 higher up. Counting only energies below 5 eV, it stays there longest from 1.68 eV, and that stretch ends at 3.52 eV.", "At 633 nm, depending on the polarisation, it reflects 7% across c and 13% along c, a contrast of 7 points by the unrounded values.", "Between 0.5 and 5 eV, a small sphere of it in water absorbs with its most prominent peak at 1.20 eV, where its cross-section for each volume is 105 μm² per μm³ and ε is −3.5 + 0.82i for the polarisation that absorbs most. The sphere's plasmon needs ε₁ near −3.5 and a small ε₂.", "From 1.07 eV to 1.33 eV the crystal is hyperbolic: ε₁ is negative for one polarisation and positive for another, and in both larger in size than ε₂. The loss matters least at 1.31 eV, where ε is −0.58 + 0.04i across c and 4.2 + 0.34i along c. Its lower end is set by the negative ε₁, and just beyond it ε is −5.4 + 5.8i across c. Its upper end is set by the negative ε₁, and just beyond it ε is −0.03 + 0.03i across c.", "The remaining notes are on the crystal's structure and ground state.", "The ground state's moments on protactinium are the spins alone, without the orbital moments that spin–orbit coupling brings. The real moments on protactinium, and their order, may be quite different, or they may vanish.", "The magnetic order is undecided, since the lowest states are too close to rank with confidence.", "r²SCAN puts the filled 5f levels of protactinium too high and the empty ones too low, which can close a gap, and then makes its magnetic order unreliable. Such salts are usually insulators, so the real crystal may well have a gap.", "Spin–orbit coupling takes the ground state's density of states at the Fermi level from 0.07 to 0.15 per eV per atom."]}, "run_times": {"this_property": ["r²SCAN+rVV10 single point with independent-particle optics (4 atoms, 400 k-points, 39 empty bands, k·p interpolation between the k-points, spin-polarised): 12 min on 4 vCPUs (Intel Xeon)."]}}